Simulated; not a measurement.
{"step": "cyclo[CH2CHCHCHCH2CHCHCH]* → cyclo[CH2CHCHCHCHCHCHCH]* + H*", "face": "θ-CuAl₂(001)", "about": "Part of a network of reactions for the thermal atomic layer deposition of CuAl2 on itself. The slab was cut from the crystal at rev-vdW-DF2's lattice (a = 6.044, c = 4.870 Å), and is 7.1 Å thick, with its lowest 55% of atoms held and Al outermost. In rev-vdW-DF2 it had the lowest surface energy of 29 endings of 9 low-index faces that aren't polar, each in its smallest cell, at chemical potentials midway between those of the film's equilibria with its two neighbouring solids. In rev-vdW-DF2's tests of this slab with Cl, CO and an adatom, a finer k-mesh than the energies' moved an energy of adsorption by up to 0.07 eV (5.8%), a wider cell (where the site was the same) by 0.02 eV (1.8%), and more held layers by 0.10 eV (8.0%), where the percentages are of those energies' mean size. The film is taken to be this form of the crystal, though it may grow in another, or be amorphous.", "method": "Plane-wave PAW DFT in our DFT code. rev-vdW-DF2 made the structures and vibrations, from starts that learned potentials proposed, and r²SCAN+rVV10, optB88-vdW and RPBE are single points on those structures. optB88-vdW is close kin to rev-vdW-DF2, so their agreement shows little, and RPBE has no dispersion, so it binds large fragments too weakly. A star marks what is adsorbed. Each fragment is alone in its cell on a clean face, where a film that grows is crowded and rough. Energies are electronic, with no zero-point energy unless they say so. The slab is Al64Cu24, with its lowest 48 atoms held, in a cell of 1.46 nm² by 25 Å, with a dipole correction. Its k-mesh is 3×3 for structures and 3×3 for energies, which are extrapolated from a Gaussian smearing of 0.2 eV. Each energy had a search for lower electronic states. rev-vdW-DF2's also tested for a magnet, and the other methods have spin only where it found one. Wavenumbers are with the slab held still, so by the reduced mass the stretch of a bond to one of its atoms is too low, by up to about half where that atom is much the lighter. Reactants and products are each at their lowest found, and apart, from runs that aren't among those timed here. Atoms count as bonded within 1.22 times the sum of their covalent radii plus 0.1 Å, and hollows of different stacking aren't told apart.", "search": "The learned potential PET-MAD began 18 scans and 40 guesses with the bonds half made, and refined the lowest, which it also tried at 24 other places. Another learned potential climbed from 32 copies of the lowest tops. DFT tried 2 of the lowest paths, and a lower one may exist. Moves between sites and conformers are taken to be faster than the step. One calculator jumped between all these structures, which is the likely cause of any warning on its trajectory's energy.", "known_errors": ["Against 15 barriers of small molecules on Ru, Rh, Ir and NiAl, derived from measurements (three are those of functionals that match molecular beams, one of them RPBE), the mean absolute error was 0.41 eV (46% of the mean size) in rev-vdW-DF2, 0.50 (55%) in r²SCAN+rVV10, 0.35 (39%) in optB88-vdW and 0.16 (18%) in RPBE. On average rev-vdW-DF2 put the 7 from the gas 0.56 eV (77%) too low, the 5 splittings on the surface 0.29 eV (31%) too low and the 3 recombinations 0.28 eV (22%) too high. In rev-vdW-DF2, 29 differences between them of over 0.2 eV (0.87 on average) were 58% off, and 86% had the right sign. So rev-vdW-DF2 missed our pass mark (0.2 eV and 25%, with differences under 50% off and 85% right in sign). RPBE met it. Trends between faces are barely tested. No measured case had a halogen, a precursor or a large ligand, or was on Mo or a silicide.", "A random 162 steps were searched again on PET-MAD alone, about three times as hard and from another seed. In rev-vdW-DF2 its top was over 0.1 eV lower (about 14% of a typical barrier) in 24, and that much higher in 11. Only 10 of the lower ones were converged saddles that lead to the products, and those were at most 0.5 eV lower.", "As a test of the program alone, VASP made r²SCAN+rVV10 single points on the same structures for 1099 steps of smaller fragments without spin. Its barriers differed from our DFT code's by a mean 0.004 eV (0.6% of their mean size), and by at most 0.03."], "outcome": "The top is a saddle that was converged on DFT's forces, with a negative curvature along its mode. DFT relaxations from its two sides gave the structures before and after it. Those could stop at 0.05 eV/Å, so either may be a shelf and no true minimum.", "top_above_the_reactants_eV": {"rev-vdW-DF2": 1.13, "r²SCAN+rVV10": 1.19, "optB88-vdW": 1.13, "RPBE": 1.17, "range": "0.06 eV, 5% of their mean size (0.06 eV without RPBE)"}, "reaction_energy_eV": {"rev-vdW-DF2": 0.44, "r²SCAN+rVV10": 0.56, "optB88-vdW": 0.35, "RPBE": 0.49, "range": "0.21 eV, 46% of their mean size (0.21 eV without RPBE)", "signs": "agree"}, "rates": {"about": "By transition-state theory, at kT/h over the highest in free energy of the top and the two sides, with no tunnelling, diffusion or count of equivalent paths. Where two fragments meet, a constant is per site, and is to be multiplied by both coverages. The adsorbate's atoms vibrate harmonically on a rigid slab, with imaginary modes and those under 50 cm⁻¹ raised to that, which understates the entropy of what is loosely bound.", "°C": [200, 300, 400], "forward": {"rev-vdW-DF2_zero_point_change_to_the_top_eV": -0.17, "rev-vdW-DF2_prefactor_over_the_top_at_300_°C_per_s": "1.9e+13", "log10_rate_constant_per_s": {"rev-vdW-DF2": [3.0, 4.9, 6.2], "r²SCAN+rVV10": [2.4, 4.4, 5.8], "optB88-vdW": [3.0, 4.8, 6.2], "RPBE": [2.6, 4.6, 5.9], "range": [0.6, 0.5, 0.4], "range_without_RPBE": [0.6, 0.5, 0.4]}}, "backward": {"rev-vdW-DF2_zero_point_change_to_the_top_eV": -0.02, "rev-vdW-DF2_prefactor_over_the_top_at_300_°C_per_s": "7.0e+12", "log10_rate_constant_per_s": {"rev-vdW-DF2": [5.7, 6.9, 7.8], "r²SCAN+rVV10": [6.3, 7.5, 8.3], "optB88-vdW": [4.7, 6.1, 7.2], "RPBE": [5.8, 7.1, 7.9], "range": [1.6, 1.4, 1.1], "range_without_RPBE": [1.6, 1.4, 1.1]}}}, "in_rev-vdW-DF2": {"apart": {"cyclo[CH2CHCHCHCH2CHCHCH]*": "C to 1 Al (×4)", "cyclo[CH2CHCHCHCHCHCHCH]*": "C to 1 Al (×3)", "H*": "H to 1 Al"}, "along_the_path": {"before": {"eV_against_the_top_on_the_structures_mesh": -0.71, "parting_C14–H15_Å": 1.1, "bonded": "C to 1 Al (×3)"}, "top": {"eV_against_the_top_on_the_structures_mesh": 0.0, "parting_C14–H15_Å": 1.61, "bonded": "C to 1 Al (×3); H to 1 Al"}, "after": {"eV_against_the_top_on_the_structures_mesh": -0.52, "parting_C14–H15_Å": 3.06, "bonded": "C to 1 Al (×3); H to 1 Al"}}, "at_the_top": {"bonds_to_the_slab_Å": {"C3–Al(s)": [2.18], "C8–Al(s)": [2.09], "H15–Al(s)": [1.77], "C17–Al(s)": [2.46]}, "own_bonds_Å": {"C1–C3": 1.43, "C3–C5": 1.52, "C5–C8": 1.53, "C8–C10": 1.45, "C10–C12": 1.37, "C12–C14": 1.43, "C1–C17": 1.4, "C14–C17": 1.45}, "bader_charge_e": -1.72, "bader_charges_e": {"C1": -0.08, "C3": -0.44, "C5": 0.06, "C8": -0.51, "C10": -0.06, "C12": -0.03, "C14": -0.03, "C17": -0.25}, "work_function_eV": {"clean": 4.06, "with_it": 3.85}, "largest_move_of_a_slab_atom_Å": 0.45, "wavenumbers_cm-1": "923i 75 84 100 149 191 206 233 304 322 338 439 484 543 628 669 709 718 731 770 779 822 826 854 894 921 944 956 999 1081 1096 1191 1211 1225 1256 1292 1316 1346 1370 1397 1405 1431 1447 1495 1564 2869 2914 2927 2946 2998 3012 3017 3026 3043", "structure_Å": "C1 0.00 0.00 2.39; H2 0.41 1.01 2.25; C3 0.98 -1.03 2.25; H4 1.98 -0.62 2.50; C5 0.79 -2.42 2.82; H6 1.75 -2.96 2.68; H7 0.66 -2.33 3.92; C8 -0.31 -3.33 2.28; H9 0.06 -4.37 2.31; C10 -1.65 -3.32 2.84; H11 -2.08 -4.31 3.00; C12 -2.49 -2.29 3.20; H13 -3.44 -2.62 3.64; C14 -2.44 -0.87 3.02; H15 -3.53 -0.67 1.86; H16 -3.16 -0.35 3.66; C17 -1.39 0.04 2.60; H18 -1.74 1.08 2.67; Al(s) 1.39 -1.05 0.11; Al(s) -0.56 -3.13 0.21; Al(s) -4.38 -0.83 0.31; Al(s) -1.53 0.12 0.14"}}, "run_times": ["a search for a fragment's poses with the learned potential PET-MAD (106 atoms): 591 s on 16 vCPUs (AMD EPYC).", "a search for a step's saddles with the learned potential PET-MAD (106 atoms): 1,499 s on 16 vCPUs (Intel Xeon).", "rev-vdW-DF2 search for a saddle and its ends in our DFT code, with the learned potential PET-MAD choosing the steps (106 atoms): 3,525 s on 16 vCPUs (Intel Xeon).", "rev-vdW-DF2 relaxation of a slab in our DFT code (88 atoms): 45 s on 16 vCPUs (AMD EPYC).", "rev-vdW-DF2 single point on a slab in our DFT code, with a search for lower electronic states, 3 runs (88 to 106 atoms): 29 to 1,470 s each on 16 vCPUs (AMD EPYC, Intel Xeon).", "r²SCAN+rVV10 single point on a slab in our DFT code, with a search for lower electronic states, 2 runs (88 to 106 atoms): 112 to 311 s each on 16 vCPUs (AMD EPYC, Intel Xeon).", "optB88-vdW single point on a slab in our DFT code, with a search for lower electronic states, 2 runs (88 to 106 atoms): 32 to 66 s each on 16 vCPUs (AMD EPYC).", "RPBE single point on a slab in our DFT code, with a search for lower electronic states, 2 runs (88 to 106 atoms): 34 to 60 s each on 16 vCPUs (AMD EPYC, Intel Xeon).", "searches for saddles and their ends with a learned potential, and not DFT (106 atoms): 19 s on one shared H100.", "rev-vdW-DF2 force constants of an adsorbate by finite differences in our DFT code, 3 runs (106 atoms): 2,296 to 4,801 s each on 16 vCPUs (Intel Xeon)."]}